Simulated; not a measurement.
{"formula": "ErZn5", "space_group": "P6_3/mmc", "property": "Bader charges", "method": {"name": "r²SCAN, with Bader's analysis of the density", "program": "our DFT code", "known_error": "In our tests on ten compounds of lanthanides with 4f in the core, our DFT code's charge on the lanthanide was 0.03 to 0.08 e higher than VASP's, and no other element's differed by more."}, "notes": ["Sites are numbered by element in the order of the structure's list, and are given only where an element's atoms differ by 0.05 e or more.", "A Bader charge is not an oxidation state: in a salt it's usually smaller, and in an alloy it also counts how the atoms share the space.", "Our own script averages the atoms' charges, and gives any maximum of the density on a bond between two like atoms of a non-metal or metalloid to those atoms.", "Electrons between the atoms, as in an electride, count as an atom's unless the density has a maximum there.", "The remaining notes are on the crystal's structure and ground state.", "A real form can lie above another if it is made at high pressure or temperature. DFT can also misrank two forms, as r²SCAN puts rutile above anatase, and hcp Co above bcc.", "Er is calculated as trivalent, with its 4f electrons held in the core, so their moment and levels are left out. Its PAW file is pslibrary's, regenerated with an added f projector that was set by agreement with VASP."], "caution": "The crystal's structure or ground state is in some doubt; see the notes after the results.", "values": {"mean_charges_e": {"Er": 1.53, "Zn": -0.31}, "charges_of_unlike_sites_e": {"Zn1": -0.1, "Zn2": -0.47, "Zn3": -0.36, "Zn4": -0.24, "Zn5": -0.29}, "mean_basin_volumes_Å3": {"Er": 16.8, "Zn": 16.3}}, "structure": {"cell": {"a": 8.753, "c": 8.878}, "sites": [["Er", "6h", 0.1894, 0.3788, 0.25], ["Zn", "2a", 0, 0, 0], ["Zn", "4f", "1/3", "2/3", 0.0143], ["Zn", "6g", 0.5, 0, 0], ["Zn", "6h", 0.568, 0.136, 0.25], ["Zn", "12k", 0.1608, 0.3216, 0.5931]], "relaxed_in": "r²SCAN", "starting_structure": "a calculated one from the Materials Project"}, "ground_state": {"method": "r²SCAN", "program": "our DFT code", "energy_above_hull_meV_per_atom": 12, "magnetic_order_without_4f_moments": "none"}, "notes_on_the_results": {"notes": ["The remaining notes are on the crystal's structure and ground state.", "Another structure of this formula, one from the Materials Project in space group P6/mmm, lies 11 meV per atom below the crystal."]}, "run_times": {"this_property": ["Our DFT code, r²SCAN single point with Bader charges (36 atoms, 6×6×6 k-mesh): 2.2 min on 16 vCPUs (Intel Xeon)."]}}